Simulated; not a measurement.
{"formula": "Y6Co2Pt", "space_group": "Immm", "property": "Bader charges", "method": {"name": "r²SCAN, with Bader's analysis of the density", "program": "our DFT code", "known_error": "In our tests on over 100 crystals, our DFT code's and VASP's mean charges of an element differed by 0.01 e in the median, and by about 0.3 e at most, in perchlorates, where our DFT code's match a calculation with all the electrons."}, "notes": ["Sites are numbered by element in the order of the structure's list, and are given only where an element's atoms differ by 0.05 e or more.", "A Bader charge is not an oxidation state: in a salt it's usually smaller, and in an alloy it also counts how the atoms share the space.", "Our own script averages the atoms' charges, and gives any maximum of the density on a bond between two like atoms of a non-metal or metalloid to those atoms.", "Electrons between the atoms, as in an electride, count as an atom's unless the density has a maximum there.", "The values leave out spin–orbit coupling.", "The remaining notes are on the crystal's structure and ground state.", "r²SCAN puts the magnetic metals Cr, Fe and Co too low in energy beside many of their compounds, so one that has been made can seem unstable, most of all where that element is among its competing phases.", "r²SCAN can give a metal moments that are too large, or that the real one lacks, and can choose the wrong order."], "structure": {"cell": {"a": 9.553, "b": 9.39, "c": 9.642}, "sites": [["Y", "8l", 0, 0.1827, 0.1694], ["Y", "8m", 0.3153, 0, 0.2533], ["Y", "8n", 0.3247, 0.2682, 0], ["Co", "4e", 0.1683, 0, 0], ["Co", "4i", 0, 0, 0.3899], ["Pt", "2b", 0, 0.5, 0.5], ["Pt", "2d", 0.5, 0, 0.5]], "relaxed_in": "r²SCAN", "starting_structure": "a calculated one from the Alexandria database"}, "values": {"mean_charges_e": {"Y": 1.14, "Co": -1.96, "Pt": -2.94}, "charges_of_unlike_sites_e": {"Y1": 1.22, "Y2": 0.99, "Y3": 1.22, "Pt1": -2.88, "Pt2": -2.99}, "mean_basin_volumes_Å3": {"Y": 20.5, "Co": 26.3, "Pt": 40.6}}, "ground_state": {"method": "r²SCAN", "program": "our DFT code", "energy_above_hull_meV_per_atom": 55, "magnetic_order": "ferrimagnetic", "kind_of_order_is_decided_in_this_method": false}, "run_times": {"this_property": ["Our DFT code, r²SCAN single point with Bader charges (18 atoms, 6×6×6 k-mesh, spin-polarised): 2.4 min on 16 vCPUs (Intel Xeon)."]}}